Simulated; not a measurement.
{"formula": "Cd2OSe", "space_group": "I-42d", "property": "point defect", "of": {"defect": "Se on Cd's site"}, "method": {"name": "HSE06 supercell at one k-point, with the atoms held where r²SCAN left them after a search in PBEsol, and corrected for its size", "program": "VASP 6.6.1, with our DFT code for the band gap and the permittivities, and pydefect 0.10.1 for the correction", "known_error": "This sort of defect wasn't checked systematically, but donors' levels deeper than 0.1 eV were 0.3 eV from measured ones on average, and anion vacancies' 0.5 eV."}, "notes": ["Charges from +4 to 0 were calculated, in a supercell of 48 atoms whose images lie 10.4 Å apart. There, at one mean-value k-point, away from Γ, VASP relaxed 18 defect structures with PBEsol, and then, with r²SCAN, the best at each charge that the defect held. A relaxation stops, often at its first step in the second functional, once it is predicted to gain under 4 meV more in the first or 8 meV in the second, and that gain is counted. One that runs out of steps may have up to 50 meV left. The size correction (after Kumagai and Oba) uses a static permittivity of 12.2 to 12.7 by axis, from our DFT code's perturbation theory with r²SCAN. That functional gives this crystal a direct gap of only 0.29 eV, so the permittivity is a rough one, from a coarse k-mesh that avoids the points of high symmetry.", "Only the nearest neighbours are listed, so longer bonds may be left out.", "The remaining notes are on the crystal's structure and ground state.", "The gap of an oxide of Zn, Cd, In or tetravalent Sn in r²SCAN is often half the real one."], "caution": "Some of these results are doubtful; see the notes after them.", "values": {"host_band_gap_eV": 0.84, "stable_charges": null, "transition_levels": [{"charges": "+2/+1", "above_valence_band_eV": null, "below_conduction_band_eV": null}, {"charges": "+1/0", "above_valence_band_eV": null, "below_conduction_band_eV": null}]}, "structure": {"cell": {"a": 5.609, "c": 10.962}, "sites": [["Cd", "8d", 0.1815, 0.25, 0.125], ["O", "4a", 0, 0, 0], ["Se", "4b", 0, 0, 0.5]], "relaxed_in": "r²SCAN", "starting_structure": "a calculated one from the Alexandria database"}, "ground_state": {"method": "r²SCAN", "program": "our DFT code", "energy_above_hull_meV_per_atom": 84, "magnetic_order": "none"}, "notes_on_the_results": {"notes": ["VASP then ran HSE06 on four of the defect's structures and on the perfect cell, with the atoms held. Those are the states that were stable in r²SCAN or might become so, and the hybrid hasn't tested any other charge. The valence-band top is the perfect cell's highest level, moved by r²SCAN's step from its k-point to the true top, and the gap of 0.8 eV is HSE06's by our DFT code.", "As the Fermi level rises through the gap, the defect's charge seems to go from +2 to +1, then 0. (+2/+1) isn't settled: at a charge of +1, the study in r²SCAN, with self-interaction taken out, traps its electron, and the hybrid binds it less than that study does, and by under 0.6 eV if at all, on a structure from that study. (+1/0) isn't settled: at a charge of +1, the study in r²SCAN, with self-interaction taken out, traps its electron, and the hybrid binds it less than that study does, and by under 0.6 eV if at all, on a structure from that study. It isn't known whether the defect can turn negative.", "Counting from the valence-band top, the study from r²SCAN's energies, in the same gap, has (+2/+1) at 0.45 eV; (+1/0) not settled. That study's energy at a charge of +1 isn't plain r²SCAN's, whose self-interaction tends to spread a carrier. The trapped electron's energy is taken from its orbital, as calculated in the same structure without that carrier.", "At a charge of +2, it has 2 O at 1.87 to 2.27 Å and 2 Se at 2.46 Å, where Cd had 2 O at 2.21 Å and 2 Se at 2.65 Å.", "With self-interaction taken out, the study in r²SCAN traps an electron 0.39 eV from the conduction-band bottom, at a charge of +1. Methods can differ by half an eV or more on such a carrier, even on one structure.", "These further numbers aren't settled. A state at a charge of +1 isn't counted, since a carrier is bound less than in r²SCAN with its self-interaction taken out. If it is counted, then by HSE06's own states, at +2, +1 and 0, (+2/+1) lies 0.23 eV below the conduction-band bottom, and (+1/0) lies 0.11 eV inside the conduction band."]}, "run_times": {"this_property": ["Our DFT code, r²SCAN single point (8 atoms, 75 k-points): 8 s on 4 vCPUs (Intel Xeon Platinum 8375C).", "Our DFT code, HSE06 single point (8 atoms, 5×5×5 k-mesh): 34 s on 16 vCPUs (AMD EPYC).", "Our DFT code, HSE06 single point with band energies (8 atoms, 5×5×5 k-mesh, bands at 3 k-points): 47 s on 16 vCPUs (AMD EPYC).", "Our DFT code, r²SCAN single point with band energies (8 atoms, 5×5×5 k-mesh, bands at 4 k-points): 7 s on 4 vCPUs (AMD EPYC).", "Our DFT code, r²SCAN DFPT permittivity and Born charges with their ground state (8 atoms, 75 k-points): 7.1 min on 4 vCPUs (Intel Xeon 6975P-C).", "Our DFT code, r²SCAN DFPT Γ-point phonons with their ground state (8 atoms, 75 k-points): 57 min on 4 vCPUs (Intel Xeon Platinum 8375C).", "pydefect, finite-size charge corrections, 26 runs: 2 to 3 s each on 4 vCPUs, summing to 60 s.", "Its runs, timed or not, include those on the perfect crystal, and the semilocal search for the defect's structures."]}}